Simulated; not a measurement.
{"formula": "La5InSe8", "space_group": "I-4", "property": "large polarons", "method": {"name": "r²SCAN+rVV10, by Fröhlich's model and Feynman's solution of it, from the band masses, the Born charges and the vibrations at Γ, with the response to a field in r²SCAN", "program": "dft", "known_error": "In our tests on six simple semiconductors and halides, the electrons' coupling lay within 20% of the value that follows from measurements in five (listed by Devreese, arXiv:cond-mat/0004497) and was half of it in CuCl (whose measured phonon we took from memory), and holes, edges of d or f bands and compounds of Pb, Bi or Po weren't tested."}, "notes": ["Spin–orbit coupling is left out. Where an edge is made of the levels of In or Se, other than s levels, it can change that carrier's mass severalfold, and the other values change with the mass.", "Masses are in electron masses, at the polar phonons' energy from each band edge, and α is the Fröhlich coupling. The model leaves out short-range forces, which can trap a carrier whatever its α.", "Here k is in the reciprocal vectors of the cell that is given."], "caution": "Some of these results are doubtful; see the notes after them.", "structure": {"cell": {"a": 9.14, "c": 9.047}, "sites": [["La", "2a", 0, 0, 0], ["La", "8g", 0.1323, 0.248, 0.6203], ["In", "2c", 0, 0.5, 0.25], ["Se", "8g", 0.075, 0.3196, 0.9396], ["Se", "8g", 0.0769, 0.1666, 0.2998]], "relaxed_in": "r²SCAN+rVV10", "starting_structure": "a guess, made by putting other elements into another crystal's structure, and relaxing or resizing it with learned potentials"}, "values": {"electron_frohlich_coupling": 1.42, "electron_polaron_binding_meV": 32, "electron_polaron_mass_m_e": 0.97, "hole_frohlich_coupling": 1.35, "hole_polaron_binding_meV": 31, "hole_polaron_mass_m_e": 0.85, "mean_longitudinal_polar_phonon_meV": 22}, "ground_state": {"method": "r²SCAN+rVV10", "program": "dft", "energy_above_hull_meV_per_atom": 16, "magnetic_order": "none"}, "notes_on_the_results": {"notes": ["ε∞ is 9.42 and ε₀ is 25.0, and 1/ε∞ − 1/ε₀, as a mean over directions, is 0.0661. The longitudinal polar modes that screen most lie between 17 and 25 meV.", "Electrons, at Γ: the conductivity mass is 0.75, and α uses ⟨√m⟩² = 0.75. Summed over the polar modes, α is 1.42, and with a mean phonon of 22 meV the length √(ħ/2mω) is 15.1 Å. The polaron is bound by 32.4 meV, and its mass is 0.97.", "Holes, at the zone-boundary point k = (0.5, 0.5, 0): the conductivity mass is 0.66, and α uses ⟨√m⟩² = 0.68. Summed over the polar modes, α is 1.35, and with a mean phonon of 22 meV the length √(ħ/2mω) is 15.9 Å. The polaron is bound by 30.8 meV, and its mass is 0.85.", "With so narrow a calculated gap, ε∞ and a light band's mass can be far off, and the polarons' values with them.", "The remaining notes are on the crystal's structure and ground state.", "At its size, the gap in r²SCAN+rVV10 is typically 20 to 40% too narrow, by our tests, and can be under half the real one."]}, "run_times": {"this_property": ["r²SCAN+rVV10 finite-difference Γ-point phonons with their ground state (14 atoms, 4×4×4 k-mesh): 5.0 min on 16 vCPUs (Intel Xeon).", "r²SCAN DFPT permittivity and Born charges with their ground state (14 atoms, 4×4×4 k-mesh, further k-points of its own for the field's response): 71 s on 16 vCPUs (Intel Xeon).", "r²SCAN+rVV10 single point with band energies, 2 runs (14 atoms, 4×4×4 k-mesh): 23 s (bands at 49 k-points) and 32 s (bands at 91 k-points) on 16 vCPUs (Intel Xeon).", "Together these used 1.9 vCPU-hours."]}}